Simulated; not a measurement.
{"formula": "Fr3Na(O2)4", "space_group": "I-42m", "property": "electric field gradients and quadrupole couplings", "method": {"name": "r²SCAN", "program": "dft", "known_error": "In our tests on 74 crystals, none a known magnet or with a U, 83 quadrupole couplings lay typically 10% from the measured ones, but small ones can be far off, and in four salts with nearly degenerate d orbitals Fe's Mössbauer splittings were mostly 1.6 to 3 times too large."}, "notes": ["The gradients are for atoms at rest. Vzz is the tensor's principal value of largest size. A coupling is the size of eQVzz/h, for the isotope's tabulated quadrupole moment Q (Stone, IAEA, INDC(NDS)-0833, 2021). A site's number counts its element's sites in the structure's order.", "We haven't compared a gradient at Fr1 and Fr2 with measurement, so the known error doesn't cover it.", "The gradients are those of the magnetic state, whose order, uneven filling of the orbitals or slight distortion can give a site a gradient or an asymmetry that the structure's symmetry forbids. Where it makes a site's atoms differ, the largest is given. An NQR line leaves out the hyperfine field of that order, which would split it.", "The values leave out spin–orbit coupling.", "The remaining notes are on the crystal's structure and ground state.", "Nearly all the compounds of Fr from which the hull is built are copies of like elements' compounds, so a missing competing phase is likelier than usual.", "Where the moments lie on non-metals, the gap in r²SCAN can be far narrower than a hybrid functional's.", "r²SCAN can choose the wrong magnetic order, or give one to a crystal that really has none."], "caution": "Some of these results are doubtful; see the notes after them.", "values": {"sites": {"Fr1": {"Vzz_1e21_V_per_m2": -2.35, "asymmetry": 0.12}, "Fr2": {"Vzz_1e21_V_per_m2": 29.6, "asymmetry": 0.02}, "Na": {"Vzz_1e21_V_per_m2": -0.69, "asymmetry": 0.06, "Vzz_axis": "along c", "isotope": "23Na", "quadrupole_coupling_size_MHz": 1.74, "highest_NQR_line_MHz": 0.87}, "O1": {"Vzz_1e21_V_per_m2": -25.0, "asymmetry": 0.85, "isotope": "17O", "quadrupole_coupling_size_MHz": 15.5, "highest_NQR_line_MHz": 4.2}, "O2": {"Vzz_1e21_V_per_m2": -25.5, "asymmetry": 0.77, "isotope": "17O", "quadrupole_coupling_size_MHz": 15.8, "highest_NQR_line_MHz": 4.34}}}, "structure": {"cell": {"a": 8.034, "c": 8.435}, "sites": [["Fr", "2a", 0, 0, 0], ["Fr", "4d", 0, 0.5, 0.25], ["Na", "2b", 0, 0, 0.5], ["O", "8i", 0.1485, 0.1485, 0.3142], ["O", "8i", 0.2287, 0.2287, 0.4299]], "relaxed_in": "r²SCAN", "starting_structure": "a guess, made by putting other elements into another crystal's structure, with its cell estimated from like compounds, by learned potentials and a fit to DFT's volumes"}, "ground_state": {"method": "r²SCAN", "program": "dft", "energy_above_hull_meV_per_atom": 42, "magnetic_order": "antiferromagnetic", "kind_of_order_is_decided_in_this_method": false}, "notes_on_the_results": {"notes": ["Where the asymmetry is near 1, Vzz's sign and axis say little.", "The remaining notes are on the crystal's structure and ground state.", "Started from a learned potential's guess instead, DFT relaxes the crystal into another form, with space group I4/mmm and 22.48 Å³ per atom, which is 31 meV per atom lower, and which the energy above the hull doesn't count.", "The magnetic order is undecided, since the lowest states are too close to rank with confidence.", "The gap depends on the order: in r²SCAN and on the same k-points, another state, with a net moment of 2.0 μB per formula unit, has a gap that is 0.20 eV narrower."]}, "run_times": {"this_property": ["r²SCAN single point with electric field gradients (12 atoms, 192 k-points, spin-polarised): 52 s on 16 vCPUs (Intel Xeon)."]}}